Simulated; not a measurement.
{"series": "Wet etching by water, with 3 further water molecules: SiH–GeH₃, with SiH₃ or GeH₃ on the centre", "what_changes": "the number of GeH₃ groups on the centre", "about": "These values are gathered from the members' own records, and the series may have further members that aren't given here. A pair of members is compared in the methods that have both. The methods disagree on it if two put it in opposite orders, each by more than any stated margin, and it's otherwise too close to tell if one is within that margin. Signs are counted likewise. A percentage is null where the mean size is within the margin. Agreement between methods doesn't show that they're right.", "quantities": [{"quantity": "the free-energy barrier at 25 °C, in kJ/mol, as the largest rise from the separate reactants, their complex or an intermediate", "methods_and_checks": ["Each cluster is a free molecule, whose name gives the bond that breaks after a dash, or as atoms 1 and 2 of its SMILES, and one step's rate isn't a film's etch rate. The functionals' values are def2-TZVPD single points by PySCF 2.15.1, in SMD water unless another continuum is named, on B3LYP-D4's structures, which a learned potential proposed, and with B3LYP-D4's vibrations. Any CCSD(T) is Psi4 1.11's DLPNO, with MP2's correction to the basis limit and ωB97M-V's solvation. The separate reactants are the cluster alone, and the etchant with its waters, each at 1 mol/L but for water, which is pure. Every method's barrier is along the path whose top is the lowest found by ωB97M-V, though it may start from a minimum beside that path, and every method's highest free energy is on that same path, which needn't be the lowest by the other methods. These calculations missed their check against measurements. ωB97M-V's barriers are 13 kJ/mol (17%) off on average for molecules in water, and order 49 of 53 clearly different pairs rightly, but its differences are about as far off as the measured ones are large. Against films' etch rates it's 27 kJ/mol (30%) off for Si, Ge and their compounds, and 44 (54%) too low for metals' oxides. It orders only 24 of 35 clear pairs of films rightly, and wrongly makes nitride faster than silica in dilute HF, and Ge slower than Si in H₂O₂."], "members": [{"member": "SiH(SiH₃)₂–GeH₃", "note": "Direct.", "ωB97M-V": 133.6, "PBE0-D3(BJ)": 134.3, "r²SCAN-D4": 130.3, "LC-ωPBE-D3(BJ)": 149.7, "ωB97M-V in C-PCM": 142.4}, {"member": "SiH(GeH₃)(SiH₃)–GeH₃", "note": "Associative. Its record lists a doubt.", "ωB97M-V": 121.3, "PBE0-D3(BJ)": 124.1, "r²SCAN-D4": 118.1, "LC-ωPBE-D3(BJ)": 137.0, "ωB97M-V in C-PCM": 136.0}, {"member": "SiH(GeH₃)₂–GeH₃", "note": "Associative.", "ωB97M-V": 119.6, "PBE0-D3(BJ)": 120.0, "r²SCAN-D4": 115.6, "LC-ωPBE-D3(BJ)": 133.0, "ωB97M-V in C-PCM": 132.9}], "agreement": {"margin": 4.0, "all methods": {"on_each_member's_sign": {"agree": 3, "disagree": 0}, "on_each_pair's_order": {"agree": 2, "disagree": 0, "too_close_to_tell": 1}}, "PBE0-D3(BJ) against ωB97M-V": {"on_each_member's_sign": {"agree": 3, "disagree": 0}, "on_each_pair's_order": {"agree": 2, "disagree": 0, "too_close_to_tell": 1}, "mean_difference": 1.3, "mean_absolute_difference_as_percent_of_the_mean_size": 1.0, "mean_absolute_difference_in_changes_between_members_as_percent_of_their_mean_size": 17.1}, "r²SCAN-D4 against ωB97M-V": {"on_each_member's_sign": {"agree": 3, "disagree": 0}, "on_each_pair's_order": {"agree": 2, "disagree": 0, "too_close_to_tell": 1}, "mean_difference": -3.5, "mean_absolute_difference_as_percent_of_the_mean_size": 2.8, "mean_absolute_difference_in_changes_between_members_as_percent_of_their_mean_size": 5.7}, "LC-ωPBE-D3(BJ) against ωB97M-V": {"on_each_member's_sign": {"agree": 3, "disagree": 0}, "on_each_pair's_order": {"agree": 2, "disagree": 0, "too_close_to_tell": 1}, "mean_difference": 15.1, "mean_absolute_difference_as_percent_of_the_mean_size": 12.1, "mean_absolute_difference_in_changes_between_members_as_percent_of_their_mean_size": 19.3}, "ωB97M-V in C-PCM against ωB97M-V": {"on_each_member's_sign": {"agree": 3, "disagree": 0}, "on_each_pair's_order": {"agree": 2, "disagree": 0, "too_close_to_tell": 1}, "mean_difference": 12.3, "mean_absolute_difference_as_percent_of_the_mean_size": 9.8, "mean_absolute_difference_in_changes_between_members_as_percent_of_their_mean_size": 42.1}}}, {"quantity": "the path's highest free energy above the separate reactants at 25 °C, in kJ/mol", "methods_and_checks": ["Each cluster is a free molecule, whose name gives the bond that breaks after a dash, or as atoms 1 and 2 of its SMILES, and one step's rate isn't a film's etch rate. The functionals' values are def2-TZVPD single points by PySCF 2.15.1, in SMD water unless another continuum is named, on B3LYP-D4's structures, which a learned potential proposed, and with B3LYP-D4's vibrations. Any CCSD(T) is Psi4 1.11's DLPNO, with MP2's correction to the basis limit and ωB97M-V's solvation. The separate reactants are the cluster alone, and the etchant with its waters, each at 1 mol/L but for water, which is pure. Every method's barrier is along the path whose top is the lowest found by ωB97M-V, though it may start from a minimum beside that path, and every method's highest free energy is on that same path, which needn't be the lowest by the other methods. These calculations missed their check against measurements. ωB97M-V's barriers are 13 kJ/mol (17%) off on average for molecules in water, and order 49 of 53 clearly different pairs rightly, but its differences are about as far off as the measured ones are large. Against films' etch rates it's 27 kJ/mol (30%) off for Si, Ge and their compounds, and 44 (54%) too low for metals' oxides. It orders only 24 of 35 clear pairs of films rightly, and wrongly makes nitride faster than silica in dilute HF, and Ge slower than Si in H₂O₂."], "members": [{"member": "SiH(SiH₃)₂–GeH₃", "ωB97M-V": 133.6, "PBE0-D3(BJ)": 134.3, "r²SCAN-D4": 130.3, "LC-ωPBE-D3(BJ)": 149.7, "ωB97M-V in C-PCM": 142.4}, {"member": "SiH(GeH₃)(SiH₃)–GeH₃", "ωB97M-V": 121.3, "PBE0-D3(BJ)": 124.1, "r²SCAN-D4": 118.1, "LC-ωPBE-D3(BJ)": 137.0, "ωB97M-V in C-PCM": 136.0}, {"member": "SiH(GeH₃)₂–GeH₃", "ωB97M-V": 119.6, "PBE0-D3(BJ)": 120.0, "r²SCAN-D4": 115.6, "LC-ωPBE-D3(BJ)": 133.0, "ωB97M-V in C-PCM": 132.9}], "agreement": {"margin": 4.0, "all methods": {"on_each_member's_sign": {"agree": 3, "disagree": 0}, "on_each_pair's_order": {"agree": 2, "disagree": 0, "too_close_to_tell": 1}}, "PBE0-D3(BJ) against ωB97M-V": {"on_each_member's_sign": {"agree": 3, "disagree": 0}, "on_each_pair's_order": {"agree": 2, "disagree": 0, "too_close_to_tell": 1}, "mean_difference": 1.3, "mean_absolute_difference_as_percent_of_the_mean_size": 1.0, "mean_absolute_difference_in_changes_between_members_as_percent_of_their_mean_size": 17.1}, "r²SCAN-D4 against ωB97M-V": {"on_each_member's_sign": {"agree": 3, "disagree": 0}, "on_each_pair's_order": {"agree": 2, "disagree": 0, "too_close_to_tell": 1}, "mean_difference": -3.5, "mean_absolute_difference_as_percent_of_the_mean_size": 2.8, "mean_absolute_difference_in_changes_between_members_as_percent_of_their_mean_size": 5.7}, "LC-ωPBE-D3(BJ) against ωB97M-V": {"on_each_member's_sign": {"agree": 3, "disagree": 0}, "on_each_pair's_order": {"agree": 2, "disagree": 0, "too_close_to_tell": 1}, "mean_difference": 15.1, "mean_absolute_difference_as_percent_of_the_mean_size": 12.1, "mean_absolute_difference_in_changes_between_members_as_percent_of_their_mean_size": 19.3}, "ωB97M-V in C-PCM against ωB97M-V": {"on_each_member's_sign": {"agree": 3, "disagree": 0}, "on_each_pair's_order": {"agree": 2, "disagree": 0, "too_close_to_tell": 1}, "mean_difference": 12.3, "mean_absolute_difference_as_percent_of_the_mean_size": 9.8, "mean_absolute_difference_in_changes_between_members_as_percent_of_their_mean_size": 42.1}}}, {"quantity": "the free energy of the whole reaction with the neutral reagent, between separate molecules with no explicit water at 25 °C, in kJ/mol", "methods_and_checks": ["Each cluster is a free molecule, whose name gives the bond that breaks after a dash, or as atoms 1 and 2 of its SMILES, and one step's rate isn't a film's etch rate. The functionals' values are def2-TZVPD single points by PySCF 2.15.1, in SMD water unless another continuum is named, on B3LYP-D4's structures, which a learned potential proposed, and with B3LYP-D4's vibrations. Any CCSD(T) is Psi4 1.11's DLPNO, with MP2's correction to the basis limit and ωB97M-V's solvation. The separate reactants are the cluster alone, and the etchant with its waters, each at 1 mol/L but for water, which is pure.", "Against eight measured equilibria, ωB97M-V's net reactions are 28 kJ/mol (109%) too favourable for the four in which HF replaces a borate's OH, and 6 (47%) off on average for the rest."], "members": [{"member": "SiH(SiH₃)₂–GeH₃", "ωB97M-V": -45.3, "PBE0-D3(BJ)": -28.9, "r²SCAN-D4": -41.1, "LC-ωPBE-D3(BJ)": -35.9, "CCSD(T)": -39.2, "ωB97M-V in C-PCM": -49.6}, {"member": "SiH(GeH₃)(SiH₃)–GeH₃", "ωB97M-V": -47.2, "PBE0-D3(BJ)": -30.6, "r²SCAN-D4": -43.2, "LC-ωPBE-D3(BJ)": -37.7, "CCSD(T)": -41.5, "ωB97M-V in C-PCM": -51.4}, {"member": "SiH(GeH₃)₂–GeH₃", "ωB97M-V": -49.6, "PBE0-D3(BJ)": -32.9, "r²SCAN-D4": -45.8, "LC-ωPBE-D3(BJ)": -39.9, "CCSD(T)": -44.1, "ωB97M-V in C-PCM": -53.7}], "agreement": {"margin": 4.0, "all methods": {"on_each_member's_sign": {"agree": 3, "disagree": 0}, "on_each_pair's_order": {"agree": 0, "disagree": 0, "too_close_to_tell": 3}}, "PBE0-D3(BJ) against ωB97M-V": {"on_each_member's_sign": {"agree": 3, "disagree": 0}, "on_each_pair's_order": {"agree": 0, "disagree": 0, "too_close_to_tell": 3}, "mean_difference": 16.6, "mean_absolute_difference_as_percent_of_the_mean_size": 35.0, "mean_absolute_difference_in_changes_between_members_as_percent_of_their_mean_size": null}, "r²SCAN-D4 against ωB97M-V": {"on_each_member's_sign": {"agree": 3, "disagree": 0}, "on_each_pair's_order": {"agree": 1, "disagree": 0, "too_close_to_tell": 2}, "mean_difference": 4.0, "mean_absolute_difference_as_percent_of_the_mean_size": 8.4, "mean_absolute_difference_in_changes_between_members_as_percent_of_their_mean_size": null}, "LC-ωPBE-D3(BJ) against ωB97M-V": {"on_each_member's_sign": {"agree": 3, "disagree": 0}, "on_each_pair's_order": {"agree": 0, "disagree": 0, "too_close_to_tell": 3}, "mean_difference": 9.53, "mean_absolute_difference_as_percent_of_the_mean_size": 20.1, "mean_absolute_difference_in_changes_between_members_as_percent_of_their_mean_size": null}, "CCSD(T) against ωB97M-V": {"on_each_member's_sign": {"agree": 3, "disagree": 0}, "on_each_pair's_order": {"agree": 1, "disagree": 0, "too_close_to_tell": 2}, "mean_difference": 5.77, "mean_absolute_difference_as_percent_of_the_mean_size": 12.2, "mean_absolute_difference_in_changes_between_members_as_percent_of_their_mean_size": null}, "ωB97M-V in C-PCM against ωB97M-V": {"on_each_member's_sign": {"agree": 3, "disagree": 0}, "on_each_pair's_order": {"agree": 1, "disagree": 0, "too_close_to_tell": 2}, "mean_difference": -4.2, "mean_absolute_difference_as_percent_of_the_mean_size": 8.9, "mean_absolute_difference_in_changes_between_members_as_percent_of_their_mean_size": null}}}]}